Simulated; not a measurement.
{"formula": "KAg11V4O16", "space_group": "Pbca", "property": "a calculation that gave no result", "of": "the gap and the moments in HISS, a hybrid with two range separations", "method": {"name": "a middle-range hybrid, starting from the crystal as relaxed in r²SCAN", "program": "The DFT code for the ground state", "in_general": "HISS has exact exchange only at middle range (Lucero et al., 2012). Spin–orbit coupling and zero-point motion are left out. Allowing for those, in our tests it usually beat HSE06 in main-group semiconductors above 1.5 eV (tetrahedral ones mostly within 0.3), copper and silver halides, and wide-gap ionic crystals, though there it stays too narrow. Narrower gaps were too wide, and transition-metal oxides' by up to 3 eV. The DFT code gives the levels and the moments, and our own scripts find the band edges among them."}, "notes": ["Its times may leave out other runs that it had begun."], "structure": {"cell": {"a": 10.421, "b": 16.594, "c": 10.612}, "sites": [["K", "4a", 0, 0, 0], ["Ag", "4b", 0, 0, 0.5], ["Ag", "8c", 0.0245, 0.1365, 0.276], ["Ag", "8c", 0.0307, 0.6348, 0.7913], ["Ag", "8c", 0.2106, 0.625, 0.9903], ["Ag", "8c", 0.2113, 0.1227, 0.4732], ["Ag", "8c", 0.2459, 0.2441, 0.7611], ["V", "8c", 0, 0.231, 0.9837], ["V", "8c", 0.2401, 0.003, 0.7346], ["O", "8c", 0.0825, 0.6667, 0.4237], ["O", "8c", 0.0804, 0.0005, 0.6851], ["O", "8c", 0.089, 0.2066, 0.5826], ["O", "8c", 0.1042, 0.1786, 0.8884], ["O", "8c", 0.106, 0.714, 0.1145], ["O", "8c", 0.181, 0.0797, 0.1761], ["O", "8c", 0.1869, 0.5876, 0.6762], ["O", "8c", 0.2429, 0.0032, 0.8969]], "relaxed_in": "r²SCAN", "starting_structure": "a measured one from the Crystallography Open Database"}, "notes_on_the_results": {"notes": ["For this cell, the quick way to the hybrid's levels needs more memory than its run had here, and the other way might outlast the hours that it's given."]}, "run_times": {"this_calculation": ["The DFT code, check of an input that wasn't run, unfinished: 35 s on 32 vCPUs (Intel Xeon)."]}}